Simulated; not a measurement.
{"material": "amorphous Si₅₇B₂₄Al₁₉ oxide", "nominal_atomic_percent": {"Al": 6.82, "B": 8.62, "O": 64.09, "Si": 20.47}, "how_its_cells_were_made": "The learned potential PET-MAD-S 1.6 cooled 6 melts of about 103 atoms (starting temperature 4100 to 4500 K) at 110 to 120 K/ps, with its pressure corrected to DFT's, to 45% of their starting temperature, and then to 300 K in a few ps. VASP, in r²SCAN+rVV10 without spin, then relaxed each glass's atoms and volume at 0 K. Springs kept the hot anions from pairing. So fast a quench leaves more disorder than a real glass has, and the composition may really crystallise or unmix.", "cells": 6, "density": {"method": "The volume that VASP's r²SCAN+rVV10 gave after the learned potential's quench.", "known_error": "It was 4% from the measured density (root mean square) in 45 oxide glasses and dense films.", "caution": "Some of these results are doubtful; see the notes after them.", "g_per_cm3": 2.24, "notes_on_the_results": {"caution": ["In cell 5, 11% of the volume lies over 2.2 Å from any atom, where another cell of this glass has 2%. Such holes can put the density, the conductivity and the dielectric constants far under a dense film's."]}}, "thermal_conductivity": {"method": "Calculated by the harmonic theory of Allen and Feldman, in r²SCAN+rVV10 without spin, by our plane-wave PAW DFT code. That relaxed each cell's atoms again at its volume, to 0.003 eV/Å, and found its force constants by perturbation theory, at 500 eV and Γ. They were interpolated to 4×4×4 wavevectors, with the long-ranged forces of the Born charges. A mode's diffusivity sums its couplings to the others by the heat flux, and we gave that sum's delta function a Gaussian's standard deviation of 1.5 to 1.6 meV, which is four spacings of the lower half of the modes. The modes have Bose–Einstein statistics, and the structure is frozen at every temperature. Anharmonicity, the long free paths of sound waves, any electrons' heat and a film's interfaces are left out.", "known_error": "It usually reads low, and it failed its check on films. For about 55 bulk oxide glasses at room temperature, it gave a median 0.8 of the measured value, and 0.65 to 1.1 for eight in ten. About a quarter of those were measured as diffusivities, which we multiplied by our own heat capacities. For 19 oxide and nitride films the median was 0.8 too, but that range was 0.5 to 1.6, and it predicted the changes between one laboratory's films no better than assuming none. In–Zn and In–Ga–Zn oxides read 0.45 to 0.75, and no oxide of Hf or Zr could be checked. Other temperatures are nearly unchecked, and the cold values can be much lower still, as Si₃N₄'s was at 100 K.", "numerical_tests": "In tests on three to fourteen oxide cells each, other k-points, a higher cutoff or HSE06 moved the value at 300 K by under 2%. Twice the atoms moved Al₂O₃'s by 2%, and SiO₂'s by −1 ± 8%. VASP's force constants, with our own sum, agreed within 3% in two cells.", "at_300_k_w_per_m_k": 0.843, "its_standard_error_over_the_cells": 0.03, "by_cell_at_300_k_w_per_m_k": {"1": 0.887, "2": 0.895, "3": 0.774, "4": 0.898, "5": 0.736, "6": 0.867}, "thermal_diffusivity_at_300_k_mm2_per_s": 0.487, "by_temperature_w_per_m_k": {"100 K": 0.413, "150 K": 0.577, "200 K": 0.693, "250 K": 0.778, "300 K": 0.843, "400 K": 0.932, "500 K": 0.988, "600 K": 1.03}}, "minimum_thermal_conductivity": {"method": "Cahill and Pohl's formula, for comparison, with the speeds of sound from Voigt's averages of VASP's r²SCAN+rVV10 elastic constants. For those a learned potential proposed how the ions follow a strain.", "known_error": "For about 75 oxides and nitrides, the value at 300 K was a median 1.0 times the measured one, and 0.7 to 1.6 for eight in ten. Such cells' Young's moduli average about a fifth under the measured ones, so the speeds are probably a tenth low.", "longitudinal_and_transverse_speeds_km_per_s": [5.81, 3.45], "at_300_k_w_per_m_k": 1.1, "at_high_temperature_w_per_m_k": 1.2}, "thermodynamics": {"method": "Our harmonic sums over the same r²SCAN+rVV10 modes of our DFT code, at constant volume.", "known_error": "They weren't checked against measurements. They leave out anharmonicity, expansion, the glass transition and the configurational entropy.", "heat_capacity_j_per_g_k": {"100 K": 0.276, "150 K": 0.431, "200 K": 0.564, "250 K": 0.677, "300 K": 0.772, "400 K": 0.921, "500 K": 1.02, "600 K": 1.1}, "vibrational_entropy_at_300_k_j_per_k_and_mole_of_atoms": 13.8, "zero_point_energy_mev_per_atom": 108.0}, "vibrations": {"method": "Our sums over the same harmonic r²SCAN+rVV10 modes and Allen–Feldman diffusivities of our DFT code, with the cells pooled. A participation ratio is 1 where all atoms share a mode's energy equally.", "known_error": "They weren't checked against measurements. In four cells of various glasses, VASP's wavenumbers agreed within about 5 cm⁻¹ (root mean square). So small a cell describes the lowest band poorly, and overstates a localised mode's participation ratio.", "columns": ["per cent of the modes", "their mean diffusivity in mm²/s", "per cent of the conductivity at 300 K", "their mean participation ratio at Γ", "per cent of the infrared intensity at Γ, by the Born charges of every cell"], "by_wavenumber_per_cm": {"0 to 100": [6.0, 0.836, 17.6, 0.46, 0.1], "100 to 200": [11.4, 0.699, 27.1, 0.47, 0.3], "200 to 300": [11.6, 0.568, 20.7, 0.44, 1.4], "300 to 400": [12.0, 0.424, 14.3, 0.45, 3.9], "400 to 500": [10.3, 0.325, 8.2, 0.43, 7.6], "500 to 600": [6.1, 0.278, 3.5, 0.36, 3.3], "600 to 700": [7.0, 0.302, 3.5, 0.29, 5.0], "700 to 800": [7.2, 0.276, 2.7, 0.3, 5.4], "800 to 900": [5.3, 0.142, 0.8, 0.2, 7.0], "900 to 1000": [3.8, 0.073, 0.2, 0.11, 6.9], "1000 to 1100": [6.7, 0.156, 0.6, 0.15, 25.6], "1100 to 1200": [6.0, 0.229, 0.6, 0.17, 12.3], "1200 to 1300": [2.2, 0.14, 0.1, 0.08, 4.7], "1300 to 1400": [2.1, 0.149, 0.1, 0.06, 7.5], "1400 to 1500": [1.5, 0.148, 0.0, 0.05, 5.8], "1500 to 1600": [0.6, 0.091, 0.0, 0.04, 2.9], "1600 to 1700": [0.1, 0.009, 0.0, 0.02, 0.2]}}, "dielectric_response": {"method": "Perturbation theory in r²SCAN+rVV10 by our DFT code, on a shifted 2×2×2 mesh, with the ions' part from the harmonic modes at Γ. One soft mode can dominate that part in a cell, so these are medians over every cell.", "known_error": "These weren't themselves checked against measurements. In 356 oxide cells both constants were a median 2% above those of a method in VASP, whose static constant erred by about 25% against measured oxides. That one was 1.6 to 1.8 times too high for five of nine films with much La or Zr, and only 0.4 to 0.6 of the four highest measured constants, those of Nb₂O₅, SrTa₂O₆, LaLuO₃ and a bismuth borate.", "electronic_dielectric_constant": 2.23, "static_dielectric_constant": 4.22, "mean_born_charges_e": {"Al": 2.66, "B": 2.22, "O": -1.61, "Si": 3.22}}, "run_times": ["r²SCAN+rVV10 relaxation, perturbation theory with a field and Allen–Feldman sums in our DFT code, 6 runs (103 atoms): 388 to 731 s each on 16 vCPUs (AMD EPYC)."]}